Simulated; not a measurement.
{"formula": "Ba5In6", "space_group": "P-6m2", "property": "Bader charges", "method": {"name": "r²SCAN, with Bader's analysis of the density", "program": "our DFT code", "known_error": "In our tests on over 100 crystals, our DFT code's and VASP's mean charges of an element differed by 0.01 e in the median, and by about 0.3 e at most, in perchlorates, where our DFT code's match a calculation with all the electrons."}, "notes": ["Sites are numbered by element in the order of the structure's list, and are given only where an element's atoms differ by 0.05 e or more.", "A Bader charge is not an oxidation state: in a salt it's usually smaller, and in an alloy it also counts how the atoms share the space.", "Our own script averages the atoms' charges, and gives any maximum of the density on a bond between two like atoms of a non-metal or metalloid to those atoms.", "Electrons between the atoms, as in an electride, count as an atom's unless the density has a maximum there."], "caution": "The crystal's structure or ground state is in some doubt; see the notes after the results.", "values": {"mean_charges_e": {"Ba": 1.09, "In": -0.91}, "charges_of_unlike_sites_e": {"In1": -1.87, "In2": -0.97, "In3": -0.55}, "mean_basin_volumes_Å3": {"Ba": 33.5, "In": 40.1}}, "structure": {"cell": {"a": 6.36, "c": 11.651}, "sites": [["Ba", "1a", 0, 0, 0], ["Ba", "2h", "1/3", "2/3", 0.3291], ["Ba", "2i", "2/3", "1/3", 0.2031], ["In", "1c", "1/3", "2/3", 0], ["In", "2g", 0, 0, 0.3016], ["In", "3k", 0.8251, 0.1749, 0.5]], "relaxed_in": "r²SCAN", "starting_structure": "a calculated one from the Open Quantum Materials Database"}, "ground_state": {"method": "r²SCAN", "program": "our DFT code", "energy_above_hull_meV_per_atom": 43, "magnetic_order": "ferromagnetic", "kind_of_order_is_decided_in_this_method": false}, "notes_on_the_results": {"notes": ["The remaining notes are on the crystal's structure and ground state.", "The magnetic order is undecided, since the lowest states are too close to rank with confidence. DFT often gives a metal weak moments that the real one lacks, so this one's may not be real."]}, "run_times": {"this_property": ["Our DFT code, r²SCAN single point with Bader charges, 2 runs (11 atoms, 384 k-points, spin-polarised): 70 to 75 s each on 16 vCPUs (AMD EPYC)."]}}